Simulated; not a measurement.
{"conductor": "Mo (bcc)", "boundary": "Σ3 (112)[1-10] symmetric tilt boundary (the coherent twin)", "disorientation_deg": 60.0, "guest": "O", "series": ["The resistance that guests add to the Σ3 (112)[1-10] symmetric tilt boundary of Mo (bcc)", "The resistance that O adds to conductors' grain boundaries"], "method": "Landauer transmission at zero bias between two semi-infinite perfect crystals, from plane-wave PAW DFT in our DFT code, in r²SCAN, PBEsol and LAK (the meta-GGA of Lebeda, Aschebrock and Kümmel), all on one structure. The junction's potential comes from a slab of 40 atoms, with about 15 Å or more of each crystal, k-points that span 38 Å or more, a Gaussian smearing of 0.1 eV and no search for lower electronic states. Each crystal's potential comes from a bulk run of its own. The plane waves fade out smoothly around 540 eV in r²SCAN, 510 eV in PBEsol and 570 eV in LAK. The conductance per area, G, is averaged over the electrons' energies at 300 K, with the atoms at rest, and is summed over 2,534 inequivalent k-points in r²SCAN, which the program refined. With G₁ and G₂ the perfect crystals' ballistic conductances, the specific resistance is 1/G − (1/G₁ + 1/G₂)/2, a formula that takes the arriving electrons' directions to be randomised. 1 fΩ m² is 10⁻¹⁵ Ω m². Those sizes and methods are of the cell with 8.22 guests per nm². The clean boundary has the same cutoffs, in its own repeat.", "structure_found_by": "The clean boundary is flat, ordered and at 0 K. 3,682 trials on interatomic potentials, ranked by the learned potential PET-MAD, proposed its forms. r²SCAN relaxed the best in a periodic bicrystal, whose boundaries are about 13 Å apart, and this is the lowest that ended soundly, or the simplest that ties with it. It was then set between two perfect crystals at r²SCAN's lattice, which were held at the offset of that bicrystal's grains, and r²SCAN relaxed the 19 Å between them again, in a slab with about 7 Å or more of each. At 1.37 guests per nm², a learned potential proposed the guest's sites, r²SCAN relaxed 16 of them, and the lowest sound one was taken. Each denser cell starts from that site in a smaller repeat, with no new search, so it needn't be the lowest form at its coverage, and whether it would form wasn't calculated. Every cell was relaxed as a bicrystal with guests at one of its two boundaries, whose grains could part and slide, and then between perfect crystals as the clean one was. The guests are an ordered array, and not a random one. The dilute guest had no moment over 0.1 μB, so no cell has spin.", "tests": "On 15 ordered grain boundaries in 11 conductors, 25 Å of each crystal in the slab changed the resistance by at most 0.5%. Relaxing a region about 10 Å thicker around each of those boundaries changed its resistance by at most 2%. As a second code, SIESTA with TBtrans repeated 200 of our smaller ordered boundaries in PBEsol, on the same structures and by the same formula. Of those, 95 had a guest, and 183 were drawn at random. It gave no result on 2 more. Our DFT code's whole resistance differed from SIESTA's by a median 1.3%, and by at most 20%. In seven null tests, in which the guest was the host's own atom in a shaken supercell, the resistance came within 1.5% of the clean boundary's, and our margin for a real change is twice that. Without the refined run, what the guests add in the main method moved by a median 0.2% of the clean boundary's resistance, and by at most 3%, in 51 cells of 19 cases. A null test at copper's coherent twin was then 3.6% off, so without that run the margin is 7% at a boundary that reflects under a tenth.", "lab_check": "We found no usable measurement of what a known amount of an impurity adds to a boundary's resistance. On elemental metals' clean boundaries this method missed its lab check, as in earlier studies, since real polycrystals resisted up to several times as much.", "the_dilute_site": {"about": "In r²SCAN, PBEsol and RPBE, on r²SCAN's structures, scaled to each method's lattice, at a fixed length and at 0 K. A negative energy favours the boundary over the guest's lowest site in the bulk. In 20 tests, twice the area moved such an energy by about 0.04 eV on average (3 to 6% of the mean size), and by 0.2 eV at most. The lab check above isn't of these energies.", "sort": "an added atom", "distance_from_the_boundary's_plane_A": 0.0, "segregation_energy_eV": {"r²SCAN": -1.6, "PBEsol": -1.52, "RPBE": -1.38}}, "by_coverage": [{"guests_per_nm2": 1.37, "guests'_spacing_along_their_rows_and_between_those_A": [8.9, 8.2], "doubts": ["Some of these results are doubtful; see the notes after them."], "results": {"r²SCAN": {"specific_resistance_fOhm_m2": 0.755, "conductance_per_fOhm_m2": 0.6294, "perfect_crystal's_ballistic_conductance_per_fOhm_m2": 1.2, "percent_of_channels_reflected": 47.6, "program's_estimate_of_the_k_sum's_error_in_the_conductance_percent": 0.8}, "PBEsol": {"specific_resistance_fOhm_m2": 0.726, "conductance_per_fOhm_m2": 0.6526, "perfect_crystal's_ballistic_conductance_per_fOhm_m2": 1.24, "percent_of_channels_reflected": 47.4, "program's_estimate_of_the_k_sum's_error_in_the_conductance_percent": 0.7}, "LAK": {"specific_resistance_fOhm_m2": 0.793, "conductance_per_fOhm_m2": 0.6024, "perfect_crystal's_ballistic_conductance_per_fOhm_m2": 1.15, "percent_of_channels_reflected": 47.8, "program's_estimate_of_the_k_sum's_error_in_the_conductance_percent": 0.8}}, "clean_boundary's_specific_resistance_fOhm_m2": {"r²SCAN": 0.66, "PBEsol": 0.648, "LAK": 0.676}, "added_resistance_fOhm_m2": {"r²SCAN": 0.095, "PBEsol": 0.078, "LAK": 0.117}, "added_as_percent_of_the_clean": {"r²SCAN": 14, "PBEsol": 12, "LAK": 17}, "agreement": "All 3 methods with a value have it raise the resistance, by 12% to 17%.", "in_r²SCAN": {"guest's_neighbours_within_1.25_times_its_shortest_bonds_A": {"Mo": [2.03, 2.03, 2.13, 2.13, 2.25, 2.25]}, "widening_over_the_clean_boundary_A": 0.07, "grains'_slide_from_the_start_A": 0.0, "largest_change_in_a_distance_under_3.5_A_from_the_start_A": 0.02, "guest's_Bader_charge_e": -1.29}, "notes_on_the_results": {"doubts": ["In r²SCAN and PBEsol and LAK this cell or the clean one lacks the second, refined self-consistent run, so their difference is less sure.", "In the transmission's longer slab r²SCAN leaves a force of 0.12 eV/Å on a relaxed atom."]}}, {"guests_per_nm2": 2.74, "guests'_spacing_along_their_rows_and_between_those_A": [5.2, 7.0], "doubts": ["Some of these results are doubtful; see the notes after them."], "results": {"r²SCAN": {"specific_resistance_fOhm_m2": 0.85, "conductance_per_fOhm_m2": 0.5941, "perfect_crystal's_ballistic_conductance_per_fOhm_m2": 1.2, "percent_of_channels_reflected": 50.5, "program's_estimate_of_the_k_sum's_error_in_the_conductance_percent": 0.7}, "PBEsol": {"specific_resistance_fOhm_m2": 0.815, "conductance_per_fOhm_m2": 0.6164, "perfect_crystal's_ballistic_conductance_per_fOhm_m2": 1.24, "percent_of_channels_reflected": 50.2, "program's_estimate_of_the_k_sum's_error_in_the_conductance_percent": 0.7}, "LAK": {"specific_resistance_fOhm_m2": 0.89, "conductance_per_fOhm_m2": 0.569, "perfect_crystal's_ballistic_conductance_per_fOhm_m2": 1.15, "percent_of_channels_reflected": 50.7, "program's_estimate_of_the_k_sum's_error_in_the_conductance_percent": 0.7}}, "clean_boundary's_specific_resistance_fOhm_m2": {"r²SCAN": 0.66, "PBEsol": 0.648, "LAK": 0.676}, "added_resistance_fOhm_m2": {"r²SCAN": 0.19, "PBEsol": 0.166, "LAK": 0.214}, "added_as_percent_of_the_clean": {"r²SCAN": 29, "PBEsol": 26, "LAK": 32}, "agreement": "All 3 methods with a value have it raise the resistance, by 26% to 32%.", "in_r²SCAN": {"guest's_neighbours_within_1.25_times_its_shortest_bonds_A": {"Mo": [2.03, 2.03, 2.11, 2.11, 2.21, 2.28]}, "widening_over_the_clean_boundary_A": 0.14, "grains'_slide_from_the_start_A": 0.01, "largest_change_in_a_distance_under_3.5_A_from_the_start_A": 0.2, "guest's_Bader_charge_e": -1.29}, "notes_on_the_results": {"doubts": ["In r²SCAN and PBEsol and LAK this cell or the clean one lacks the second, refined self-consistent run, so their difference is less sure.", "In the transmission's longer slab r²SCAN leaves a force of 0.13 eV/Å on a relaxed atom."]}}, {"guests_per_nm2": 8.22, "guests'_spacing_along_their_rows_and_between_those_A": [2.7, 4.5], "doubts": ["Some of these results are doubtful; see the notes after them."], "results": {"r²SCAN": {"specific_resistance_fOhm_m2": 1.22, "conductance_per_fOhm_m2": 0.4866, "perfect_crystal's_ballistic_conductance_per_fOhm_m2": 1.2, "percent_of_channels_reflected": 59.4, "program's_estimate_of_the_k_sum's_error_in_the_conductance_percent": 0.6}, "PBEsol": {"specific_resistance_fOhm_m2": 1.14, "conductance_per_fOhm_m2": 0.5124, "perfect_crystal's_ballistic_conductance_per_fOhm_m2": 1.24, "percent_of_channels_reflected": 58.7, "program's_estimate_of_the_k_sum's_error_in_the_conductance_percent": 0.6}, "LAK": {"specific_resistance_fOhm_m2": 1.27, "conductance_per_fOhm_m2": 0.4683, "perfect_crystal's_ballistic_conductance_per_fOhm_m2": 1.15, "percent_of_channels_reflected": 59.4, "program's_estimate_of_the_k_sum's_error_in_the_conductance_percent": 0.7}}, "clean_boundary's_specific_resistance_fOhm_m2": {"r²SCAN": 0.66, "PBEsol": 0.648, "LAK": 0.676}, "added_resistance_fOhm_m2": {"r²SCAN": 0.56, "PBEsol": 0.496, "LAK": 0.591}, "added_as_percent_of_the_clean": {"r²SCAN": 85, "PBEsol": 77, "LAK": 87}, "agreement": "All 3 methods with a value have it raise the resistance, by 77% to 87%.", "in_r²SCAN": {"guest's_neighbours_within_1.25_times_its_shortest_bonds_A": {"Mo": [2.08, 2.08, 2.22, 2.24, 2.24, 2.24]}, "widening_over_the_clean_boundary_A": 0.51, "grains'_slide_from_the_start_A": 0.01, "largest_change_in_a_distance_under_3.5_A_from_the_start_A": 0.27, "guest's_Bader_charge_e": -1.28}, "notes_on_the_results": {"doubts": ["In r²SCAN and PBEsol and LAK this cell or the clean one lacks the second, refined self-consistent run, so their difference is less sure."]}}], "the_boundary": {"about": "In r²SCAN, for the clean boundary in the periodic bicrystal. A bond joins atoms within 3.8 Å. An atom is disturbed if its neighbours lie, as a root mean square, over a tenth of the shortest bond from their places in either grain.", "lattice_constants_A": [3.151, 3.151, 3.151], "energy_J_m2": 0.627, "excess_volume_A3_per_A2": 0.07, "repeat's_area_A2": 12.2, "the_boundary's_plane_is": "a mirror", "disturbed_atoms_per_nm2": 24.7, "net_bonds_missing_per_nm2": 8.2, "shortest_distances_A": {"bicrystal": {"Mo–Mo": 2.69}, "bulk": {"Mo–Mo": 2.73}}}, "structure_at_8.22_guests_per_nm2": {"guest's_place_among_the_atoms_between_counted_from_0": 7, "repeat_in_the_plane_A": [[4.4559, 0.0, 0.0], [0.0, 2.7287, 0.0]], "lower_crystal": {"fills_the_heights_below_A": 3.252, "vectors_A": [[0.0, 2.7287, 0.0], [-4.4559, 0.0, 0.0], [2.2279, -0.9096, 1.2863]], "atoms_A": [["Mo", -0.005, 1.373, 6.467]]}, "atoms_between_A": [["Mo", -0.005, 0.477, 3.895], ["Mo", 2.223, 2.282, 5.184], ["Mo", -0.005, 1.374, 6.454], ["Mo", 2.223, 0.457, 7.764], ["Mo", -0.005, 2.291, 9.035], ["Mo", 2.223, 1.354, 10.368], ["Mo", -0.005, 0.428, 11.528], ["O", 0.003, 1.919, 13.194], ["Mo", 2.223, 2.037, 13.194], ["Mo", -0.005, 0.428, 14.861], ["Mo", 2.223, 1.354, 16.021], ["Mo", -0.005, 2.291, 17.353], ["Mo", 2.223, 0.457, 18.624], ["Mo", -0.005, 1.374, 19.934], ["Mo", 2.223, 2.283, 21.205], ["Mo", -0.005, 0.478, 22.493]], "upper_crystal": {"fills_the_heights_above_A": 23.137, "vectors_A": [[0.0, -2.7287, 0.0], [4.4559, 0.0, 0.0], [-2.2279, 0.9096, 1.2863]], "atoms_A": [["Mo", -0.005, 1.374, 19.921]]}}, "run_times": ["r²SCAN relaxation between two leads, in our DFT code, 2 runs (25 to 26 atoms): 26 to 75 s each on 16 vCPUs (AMD EPYC).", "r²SCAN relaxation of a bicrystal and its third vector, in our DFT code, 2 runs (120 to 121 atoms): 9 to 12 s each on one H200.", "r²SCAN relaxation between two leads, in our DFT code, 2 runs (76 to 151 atoms): 14 to 21 s each on one H200.", "transmission in our DFT code, with no result as it passed its time limit, 2 runs: 36,004 s each on 32 vCPUs (Intel Xeon).", "r²SCAN transmission in our DFT code (235 atoms): 461 s on one H100.", "PBEsol transmission in our DFT code, 2 runs (118 to 235 atoms): 1,720 to 11,530 s each on 32 vCPUs (AMD EPYC, Intel Xeon).", "LAK transmission in our DFT code (235 atoms): 536 s on one H100.", "r²SCAN transmission in our DFT code, 2 runs (39 to 40 atoms): 303 to 816 s each on 16 vCPUs (AMD EPYC).", "PBEsol transmission in our DFT code, 2 runs (39 to 40 atoms): 217 to 792 s each on 16 vCPUs (AMD EPYC).", "LAK transmission in our DFT code, 2 runs (39 to 40 atoms): 343 to 919 s each on 16 vCPUs (AMD EPYC).", "r²SCAN relaxation of a bicrystal and its third vector, in our DFT code, 4 runs (20 to 61 atoms): 28 to 102 s each on 16 vCPUs (AMD EPYC).", "r²SCAN transmission in our DFT code (118 atoms): 1,976 s on 32 vCPUs (Intel Xeon).", "LAK transmission in our DFT code (118 atoms): 6,244 s on 32 vCPUs (Intel Xeon)."]}